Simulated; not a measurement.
{"material": "amorphous Si₃N₄ on InAlAs₂", "family": "amorphous insulators on silicon, germanium and other cubic channels", "design": {"channel": "InAlAs2", "host": "Si", "guest": "Si", "share": 0.5, "nitrogen": 1}, "what": "one periodic stack of amorphous Si₃N₄ and InAlAs₂(001), with two interfaces", "formula": "Al24In24As40N116Si81", "method": "A stack is periodic, with two abrupt interfaces on InAlAs₂(001), and has no native oxide, interlayer, hydrogen or fixed charge. Both of the channel's faces end in Al and In. The insulator has just enough extra anions to take the electrons of the faces' cut bonds. The channel is an unstrained, ordered cell of eight atoms, and not a random alloy. The insulator was melted and quenched between the faces by the learned potential PET-MAD, with every mass set to 25 u, under restraints that keep the channel whole, its back bonds free of anions, the anions apart and the film unpolarised. Then r²SCAN relaxed it for up to about eight steps at one k-point, with the channel's inner planes held, and lined up the two sides by the potentials at their atoms. The insulator's edges are medians over 4 cells of the glass alone, which PET-MAD quenched and r²SCAN relaxed. They are from PBE0 with 1/ε∞ of exact exchange, in one snapshot of PET-MAD's zero-point and 300 K vibrations. The channel's edges are HSE06's at r²SCAN's lattice, with the valence edge raised as spin–orbit coupling raises r²SCAN's. The code is our DFT code, but for the channel's lattice and spin–orbit shift and the glass's ε∞, which are VASP's.", "check_against_measurements": {"summary": "This method failed its check, against internal photoemission from one group on 12 channels and photoemission from seven groups on silicon. Between channels, a change in the insulator's conduction edge over the channel's valence edge was 0.68 eV off (root mean square), where 0.5 was allowed and predicting no change gives 0.70. A change of insulator was 0.69 eV off for electrons, against 0.64, and 0.87 for holes, against 0.92. Without silica, both were about twice as far off as predicting no change. Against internal photoemission, the conduction edges of insulators other than silica lay 0.5 eV too low on silicon, on average, and 0.5 eV too high on germanium. Barriers for holes were 0.7 eV too high on average, and Al₂O₃'s and HfO₂'s on silicon 0.9 to 2.3 eV too high. Nine of the alloy channels weren't compared, SiGe among them. The channel's gap, which the barrier for electrons subtracts, is unchecked, as are the density, the permittivity and the bonds.", "properties": {}}, "caveats": ["The potential feels no long-range field, and it sets where the ions near the interface end up, and so the interface's dipole. Melting eight pairs again in r²SCAN moved their mean barriers by up to 0.7 eV, and the standard errors leave that out.", "A stack has a gap if r²SCAN gives it over 0.3 eV at its one k-point. The others are averaged in, and the mean is unsound if they are the majority.", "By our own rule, a cell is partly crystallised if its cations' strongest Bragg peak is over half a perfect crystal's. Glassy ones have 0.15 to 0.4 of it, and some lie between.", "The hybrid's gaps of these glasses can miss those of real films by about 2 eV either way. Silica's is 9.9 eV against a measured 8.9 (Afanas'ev and Stesmans, 2000)."], "this_stack": {"electron_barrier_ev": null, "hole_barrier_ev": null, "r2scan_gap_at_one_k_point_ev": 0.015}, "mean_of_all_stacks": {"electron_barrier_ev": null, "hole_barrier_ev": null, "percent_with_a_gap": 30.0}, "partly_crystallised": false, "strongest_bragg_peak_of_the_cations": 0.192, "mean_atom_of_the_channel_faces": {"bonds_to_insulator_anions": 2.0, "bonds_to_insulator_cations": 0.438, "bonds_along_the_face": 0.0, "share_with_under_four_bonds": 0.125}, "largest_force_left_ev_angstrom": 0.163, "quench_ps": 13.8, "structure_from_learned_potential": {"lattice_angstrom": [[11.771, 0.0, 0.0], [0.0, 11.771, 0.0], [0.0, 0.0, 33.501]], "sites_fractional": [["Al", 0.9336, 0.9849, 0.4528], ["In", 0.2621, 0.255, 0.4369], ["Al", 0.0171, 0.5302, 0.453], ["In", 0.2584, 0.7309, 0.4315], ["Al", 0.497, 0.0273, 0.4371], ["In", 0.7385, 0.23, 0.428], ["Al", 0.5717, 0.5026, 0.4452], ["In", 0.7445, 0.7596, 0.4371], ["As", 0.1094, 0.3819, 0.4035], ["As", 0.3768, 0.1259, 0.3888], ["As", 0.1097, 0.8769, 0.4005], ["As", 0.4125, 0.6091, 0.399], ["As", 0.6236, 0.3787, 0.389], ["As", 0.8933, 0.1103, 0.3933], ["As", 0.6065, 0.8831, 0.3951], ["As", 0.9011, 0.6332, 0.3975], ["Al", 0.0037, 0.2508, 0.3532], ["In", 0.2381, 0.9899, 0.3513], ["Al", 0.0072, 0.755, 0.3529], ["In", 0.2532, 0.4995, 0.3545], ["Al", 0.5006, 0.2517, 0.3494], ["In", 0.7478, 0.9957, 0.3501], ["Al", 0.5007, 0.7495, 0.352], ["In", 0.7658, 0.5139, 0.3521], ["As", 0.1142, 0.125, 0.3074], ["As", 0.3858, 0.375, 0.3074], ["As", 0.1142, 0.625, 0.3074], ["As", 0.3858, 0.875, 0.3074], ["As", 0.6142, 0.125, 0.3074], ["As", 0.8858, 0.375, 0.3074], ["As", 0.6142, 0.625, 0.3074], ["As", 0.8858, 0.875, 0.3074], ["Al", 0.0, 0.0, 0.2635], ["In", 0.25, 0.25, 0.2635], ["Al", 0.0, 0.5, 0.2635], ["In", 0.25, 0.75, 0.2635], ["Al", 0.5, 0.0, 0.2635], ["In", 0.75, 0.25, 0.2635], ["Al", 0.5, 0.5, 0.2635], ["In", 0.75, 0.75, 0.2635], ["As", 0.1142, 0.375, 0.2196], ["As", 0.3858, 0.125, 0.2196], ["As", 0.1142, 0.875, 0.2196], ["As", 0.3858, 0.625, 0.2196], ["As", 0.6142, 0.375, 0.2196], ["As", 0.8858, 0.125, 0.2196], ["As", 0.6142, 0.875, 0.2196], ["As", 0.8858, 0.625, 0.2196], ["Al", 0.0, 0.25, 0.1757], ["In", 0.25, 0.0, 0.1757], ["Al", 0.0, 0.75, 0.1757], ["In", 0.25, 0.5, 0.1757], ["Al", 0.5, 0.25, 0.1757], ["In", 0.75, 0.0, 0.1757], ["Al", 0.5, 0.75, 0.1757], ["In", 0.75, 0.5, 0.1757], ["As", 0.1142, 0.125, 0.1318], ["As", 0.3858, 0.375, 0.1318], ["As", 0.1142, 0.625, 0.1318], ["As", 0.3858, 0.875, 0.1318], ["As", 0.6142, 0.125, 0.1318], ["As", 0.8858, 0.375, 0.1318], ["As", 0.6142, 0.625, 0.1318], ["As", 0.8858, 0.875, 0.1318], ["Al", 0.0073, 0.9977, 0.0882], ["In", 0.254, 0.2486, 0.0863], ["Al", 0.9958, 0.5055, 0.0868], ["In", 0.2568, 0.7433, 0.0871], ["Al", 0.5119, 0.9887, 0.0896], ["In", 0.7533, 0.2489, 0.0882], ["Al", 0.5062, 0.4937, 0.0899], ["In", 0.7509, 0.7495, 0.0879], ["As", 0.117, 0.3903, 0.0447], ["As", 0.4123, 0.1239, 0.0496], ["As", 0.1292, 0.8772, 0.0431], ["As", 0.3978, 0.617, 0.0472], ["As", 0.6234, 0.3793, 0.0448], ["As", 0.8952, 0.1284, 0.0459], ["As", 0.6078, 0.8586, 0.0429], ["As", 0.8902, 0.637, 0.0381], ["Al", 0.0216, 0.2483, 0.004], ["In", 0.2651, 0.0172, 0.0051], ["Al", 0.0033, 0.7831, 0.9947], ["In", 0.2928, 0.4756, 0.0015], ["Al", 0.5094, 0.2578, 0.9995], ["In", 0.7754, 0.9694, 0.0127], ["Al", 0.4781, 0.7136, 0.9868], ["In", 0.7081, 0.5495, 0.0036], ["Si", 0.0283, 0.184, 0.8233], ["N", 0.3863, 0.5918, 0.6224], ["Si", 0.3457, 0.5699, 0.7814], ["N", 0.5973, 0.4206, 0.9059], ["N", 0.7102, 0.6786, 0.5819], ["Si", 0.8545, 0.4147, 0.6262], ["N", 0.5434, 0.7133, 0.7537], ["N", 0.6277, 0.6893, 0.8196], ["Si", 0.772, 0.6705, 0.8019], ["N", 0.4525, 0.9533, 0.4815], ["Si", 0.3471, 0.0851, 0.6536], ["Si", 0.6058, 0.2415, 0.7256], ["N", 0.0668, 0.0025, 0.5727], ["Si", 0.4986, 0.2605, 0.4872], ["Si", 0.9008, 0.8053, 0.5155], ["Si", 0.5465, 0.7218, 0.7032], ["N", 0.0166, 0.1792, 0.6209], ["N", 0.775, 0.119, 0.8226], ["N", 0.9967, 0.0648, 0.4956], ["Si", 0.3045, 0.9416, 0.7351], ["Si", 0.9187, 0.8073, 0.6561], ["N", 0.734, 0.4816, 0.5314], ["Si", 0.5733, 0.5736, 0.9172], ["Si", 0.1557, 0.4256, 0.9165], ["Si", 0.6936, 0.2133, 0.6452], ["N", 0.4139, 0.7395, 0.6839], ["Si", 0.3499, 0.9422, 0.5996], ["N", 0.2949, 0.8095, 0.6153], ["Si", 0.8049, 0.5925, 0.5618], ["N", 0.3512, 0.2354, 0.4909], ["Si", 0.69, 0.233, 0.841], ["N", 0.8057, 0.2755, 0.6186], ["N", 0.8682, 0.8712, 0.5611], ["N", 0.8596, 0.6637, 0.5195], ["N", 0.1904, 0.0561, 0.764], ["N", 0.3062, 0.4164, 0.6014], ["Si", 0.1017, 0.9583, 0.7974], ["N", 0.6569, 0.9901, 0.5247], ["N", 0.9718, 0.7918, 0.7025], ["Si", 0.6242, 0.4551, 0.6676], ["Si", 0.9388, 0.461, 0.7126], ["Si", 0.7679, 0.7233, 0.8777], ["N", 0.7168, 0.1907, 0.8929], ["N", 0.6244, 0.6025, 0.688], ["N", 0.603, 0.163, 0.6083], ["Si", 0.4364, 0.1629, 0.8323], ["N", 0.6204, 0.3235, 0.7682], ["N", 0.0267, 0.0352, 0.8312], ["N", 0.1986, 0.6406, 0.6615], ["N", 0.1319, 0.0933, 0.9018], ["Si", 0.5763, 0.8171, 0.8356], ["Si", 0.2722, 0.1523, 0.7944], ["N", 0.0337, 0.4354, 0.8956], ["N", 0.5754, 0.1548, 0.4556], ["N", 0.1223, 0.631, 0.471], ["N", 0.2125, 0.8879, 0.8235], ["N", 0.1321, 0.238, 0.6946], ["Si", 0.6896, 0.9986, 0.7091], ["N", 0.5803, 0.209, 0.5256], ["Si", 0.3039, 0.2712, 0.5982], ["N", 0.5739, 0.5984, 0.9678], ["Si", 0.9259, 0.0294, 0.6859], ["N", 0.4632, 0.6588, 0.8974], ["N", 0.2098, 0.2854, 0.9201], ["N", 0.5396, 0.3716, 0.5744], ["N", 0.8461, 0.3661, 0.7473], ["N", 0.9574, 0.3892, 0.6638], ["Si", 0.5696, 0.6918, 0.563], ["N", 0.4073, 0.9284, 0.5536], ["N", 0.6757, 0.0756, 0.6669], ["N", 0.9166, 0.9035, 0.9773], ["N", 0.7876, 0.7458, 0.6522], ["N", 0.0363, 0.7915, 0.62], ["N", 0.8713, 0.5802, 0.7063], ["N", 0.9764, 0.251, 0.949], ["Si", 0.0982, 0.1833, 0.9393], ["Si", 0.7246, 0.4595, 0.8797], ["N", 0.5363, 0.0263, 0.9077], ["Si", 0.6416, 0.1052, 0.9278], ["Si", 0.2808, 0.6987, 0.704], ["N", 0.6916, 0.5938, 0.4575], ["N", 0.996, 0.1971, 0.7762], ["Si", 0.893, 0.1472, 0.5172], ["N", 0.8323, 0.9671, 0.7201], ["Si", 0.2197, 0.8533, 0.8742], ["N", 0.2835, 0.4265, 0.6839], ["Si", 0.4141, 0.7265, 0.6325], ["N", 0.2206, 0.8342, 0.7139], ["Si", 0.5804, 0.5972, 0.7813], ["N", 0.0679, 0.0073, 0.698], ["N", 0.3756, 0.3244, 0.9848], ["N", 0.7823, 0.7761, 0.7653], ["N", 0.3244, 0.7277, 0.9648], ["N", 0.7176, 0.5455, 0.7788], ["N", 0.3936, 0.1911, 0.5688], ["N", 0.8591, 0.7862, 0.9138], ["N", 0.3713, 0.0507, 0.8105], ["Si", 0.8414, 0.1235, 0.8687], ["Si", 0.1708, 0.7527, 0.6306], ["N", 0.0515, 0.8387, 0.5162], ["Si", 0.5925, 0.0272, 0.6269], ["Si", 0.8827, 0.4066, 0.5344], ["N", 0.9096, 0.461, 0.4869], ["Si", 0.1442, 0.7442, 0.4984], ["Si", 0.91, 0.2389, 0.7428], ["N", 0.4723, 0.4947, 0.7751], ["N", 0.7051, 0.5983, 0.8936], ["Si", 0.3516, 0.9066, 0.8053], ["Si", 0.2788, 0.5166, 0.6412], ["N", 0.51, 0.5625, 0.5575], ["N", 0.3506, 0.0996, 0.9553], ["Si", 0.0011, 0.7704, 0.9127], ["Si", 0.2924, 0.2287, 0.9638], ["Si", 0.8962, 0.2014, 0.589], ["Si", 0.68, 0.3148, 0.9265], ["N", 0.4598, 0.2888, 0.7207], ["N", 0.4966, 0.4203, 0.6491], ["Si", 0.6853, 0.7834, 0.6157], ["Si", 0.4043, 0.3372, 0.6759], ["N", 0.1603, 0.1757, 0.986], ["Si", 0.6529, 0.0639, 0.7965], ["N", 0.3675, 0.1603, 0.8784], ["Si", 0.4523, 0.4759, 0.5981], ["N", 0.7874, 0.1584, 0.4842], ["Si", 0.8902, 0.8467, 0.7429], ["N", 0.6796, 0.9279, 0.6036], ["Si", 0.0913, 0.9863, 0.5226], ["N", 0.3201, 0.5742, 0.8287], ["Si", 0.393, 0.0454, 0.9111], ["Si", 0.2923, 0.1657, 0.532], ["N", 0.4277, 0.8081, 0.8337], ["Si", 0.7568, 0.97, 0.5624], ["N", 0.2803, 0.6233, 0.7444], ["N", 0.8572, 0.6906, 0.8405], ["N", 0.231, 0.033, 0.5146], ["Si", 0.1333, 0.1104, 0.5972], ["Si", 0.162, 0.3805, 0.7054], ["N", 0.306, 0.0581, 0.7026], ["N", 0.8369, 0.0928, 0.5631], ["Si", 0.0333, 0.0035, 0.88], ["Si", 0.7383, 0.4042, 0.7805], ["N", 0.6564, 0.8312, 0.8794], ["Si", 0.4728, 0.3486, 0.7682], ["N", 0.8982, 0.019, 0.8984], ["Si", 0.2174, 0.665, 0.9383], ["N", 0.6203, 0.2186, 0.9598], ["Si", 0.5339, 0.9058, 0.5223], ["N", 0.1905, 0.2155, 0.5681], ["Si", 0.7939, 0.5572, 0.4892], ["Si", 0.5327, 0.2296, 0.5716], ["N", 0.2552, 0.7186, 0.8895], ["N", 0.6451, 0.1026, 0.745], ["N", 0.023, 0.8797, 0.766], ["Si", 0.6411, 0.8233, 0.7595], ["N", 0.3511, 0.2282, 0.6467], ["N", 0.8542, 0.8636, 0.472], ["N", 0.451, 0.9932, 0.6349], ["N", 0.5367, 0.4048, 0.4867], ["N", 0.9069, 0.1751, 0.6955], ["N", 0.5397, 0.7561, 0.6118], ["N", 0.7456, 0.4945, 0.6429], ["N", 0.2459, 0.0382, 0.6197], ["N", 0.5746, 0.1575, 0.8272], ["N", 0.2276, 0.5206, 0.9422], ["Si", 0.3924, 0.7866, 0.924], ["N", 0.6167, 0.8694, 0.7113], ["Si", 0.3317, 0.9256, 0.5081], ["N", 0.665, 0.3056, 0.6841], ["N", 0.8075, 0.3857, 0.9154], ["Si", 0.5814, 0.4522, 0.5344], ["Si", 0.166, 0.1043, 0.7132], ["Si", 0.9729, 0.9146, 0.5952], ["N", 0.9443, 0.2287, 0.865], ["N", 0.2718, 0.8009, 0.4931], ["Si", 0.8475, 0.9238, 0.9336], ["N", 0.8961, 0.4838, 0.5808], ["N", 0.0708, 0.448, 0.7318], ["N", 0.38, 0.2614, 0.7975], ["Si", 0.769, 0.6117, 0.6752], ["N", 0.5105, 0.8324, 0.9507], ["Si", 0.9411, 0.3309, 0.9054], ["Si", 0.2254, 0.1901, 0.8779], ["N", 0.9266, 0.2726, 0.5437], ["N", 0.0758, 0.7099, 0.9493], ["Si", 0.0026, 0.2499, 0.6656], ["Si", 0.3701, 0.6708, 0.8582], ["Si", 0.6017, 0.8988, 0.9208], ["N", 0.0782, 0.8682, 0.8885], ["N", 0.9111, 0.9516, 0.6411], ["N", 0.7313, 0.3738, 0.8348], ["N", 0.3293, 0.9142, 0.9023], ["Si", 0.0826, 0.8712, 0.7181], ["N", 0.1762, 0.2087, 0.8305], ["N", 0.6148, 0.9206, 0.7988], ["Si", 0.6568, 0.1166, 0.499], ["N", 0.5715, 0.7725, 0.5234], ["N", 0.7137, 0.9796, 0.944]]}, "structure_after_r2scan": {"lattice_angstrom": [[11.771, 0.0, 0.0], [0.0, 11.771, 0.0], [0.0, 0.0, 33.501]], "sites_fractional": [["Al", 0.8778, 0.0109, 0.4596], ["In", 0.2515, 0.2487, 0.4359], ["Al", 0.0061, 0.5273, 0.452], ["In", 0.254, 0.7224, 0.432], ["Al", 0.4833, 0.0253, 0.4364], ["In", 0.7255, 0.2251, 0.4258], ["Al", 0.5606, 0.502, 0.4441], ["In", 0.733, 0.7592, 0.4369], ["As", 0.1018, 0.3796, 0.403], ["As", 0.3695, 0.1259, 0.3873], ["As", 0.1147, 0.8694, 0.3986], ["As", 0.4095, 0.6066, 0.3986], ["As", 0.6175, 0.3787, 0.3881], ["As", 0.8879, 0.1088, 0.3927], ["As", 0.5979, 0.8835, 0.3952], ["As", 0.8941, 0.6341, 0.3973], ["Al", 0.0001, 0.2493, 0.3529], ["In", 0.2357, 0.9855, 0.3501], ["Al", 0.0058, 0.7532, 0.3526], ["In", 0.2498, 0.4964, 0.3545], ["Al", 0.4972, 0.249, 0.349], ["In", 0.7431, 0.9921, 0.3501], ["Al", 0.4978, 0.7479, 0.3518], ["In", 0.7631, 0.512, 0.3519], ["As", 0.1142, 0.125, 0.3074], ["As", 0.3858, 0.375, 0.3074], ["As", 0.1142, 0.625, 0.3074], ["As", 0.3858, 0.875, 0.3074], ["As", 0.6142, 0.125, 0.3074], ["As", 0.8858, 0.375, 0.3074], ["As", 0.6142, 0.625, 0.3074], ["As", 0.8858, 0.875, 0.3074], ["Al", 0.0, 0.0, 0.2635], ["In", 0.25, 0.25, 0.2635], ["Al", 0.0, 0.5, 0.2635], ["In", 0.25, 0.75, 0.2635], ["Al", 0.5, 0.0, 0.2635], ["In", 0.75, 0.25, 0.2635], ["Al", 0.5, 0.5, 0.2635], ["In", 0.75, 0.75, 0.2635], ["As", 0.1142, 0.375, 0.2196], ["As", 0.3858, 0.125, 0.2196], ["As", 0.1142, 0.875, 0.2196], ["As", 0.3858, 0.625, 0.2196], ["As", 0.6142, 0.375, 0.2196], ["As", 0.8858, 0.125, 0.2196], ["As", 0.6142, 0.875, 0.2196], ["As", 0.8858, 0.625, 0.2196], ["Al", 0.0, 0.25, 0.1757], ["In", 0.25, 0.0, 0.1757], ["Al", 0.0, 0.75, 0.1757], ["In", 0.25, 0.5, 0.1757], ["Al", 0.5, 0.25, 0.1757], ["In", 0.75, 0.0, 0.1757], ["Al", 0.5, 0.75, 0.1757], ["In", 0.75, 0.5, 0.1757], ["As", 0.1142, 0.125, 0.1318], ["As", 0.3858, 0.375, 0.1318], ["As", 0.1142, 0.625, 0.1318], ["As", 0.3858, 0.875, 0.1318], ["As", 0.6142, 0.125, 0.1318], ["As", 0.8858, 0.375, 0.1318], ["As", 0.6142, 0.625, 0.1318], ["As", 0.8858, 0.875, 0.1318], ["Al", 0.0026, 0.0006, 0.0876], ["In", 0.2487, 0.2529, 0.0866], ["Al", 0.9928, 0.5078, 0.0863], ["In", 0.2512, 0.7481, 0.0871], ["Al", 0.508, 0.9918, 0.0891], ["In", 0.7481, 0.2536, 0.0884], ["Al", 0.5023, 0.4975, 0.0892], ["In", 0.7481, 0.7514, 0.0872], ["As", 0.1119, 0.3908, 0.0437], ["As", 0.4033, 0.1256, 0.0492], ["As", 0.1201, 0.8769, 0.0418], ["As", 0.3897, 0.6197, 0.0465], ["As", 0.6151, 0.3784, 0.0436], ["As", 0.8875, 0.1316, 0.0457], ["As", 0.6003, 0.8589, 0.0425], ["As", 0.8828, 0.6353, 0.0367], ["Al", 0.0127, 0.2489, 0.0033], ["In", 0.2554, 0.018, 0.0047], ["Al", 0.9901, 0.7833, 0.9936], ["In", 0.2854, 0.4764, 0.0001], ["Al", 0.4973, 0.2572, 0.9985], ["In", 0.7667, 0.9723, 0.0131], ["Al", 0.4657, 0.7109, 0.9852], ["In", 0.6988, 0.548, 0.0017], ["Si", 0.0115, 0.1832, 0.8227], ["N", 0.3666, 0.5911, 0.6194], ["Si", 0.3283, 0.5703, 0.7805], ["N", 0.5832, 0.4187, 0.9049], ["N", 0.6938, 0.6796, 0.5804], ["Si", 0.8398, 0.4147, 0.6263], ["N", 0.5248, 0.7115, 0.753], ["N", 0.6121, 0.6919, 0.8179], ["Si", 0.7556, 0.6696, 0.8016], ["N", 0.437, 0.9511, 0.4807], ["Si", 0.3299, 0.0842, 0.6533], ["Si", 0.588, 0.242, 0.7252], ["N", 0.0514, 0.0, 0.5721], ["Si", 0.4884, 0.2589, 0.4866], ["Si", 0.8849, 0.8067, 0.515], ["Si", 0.5286, 0.7219, 0.7029], ["N", 0.0011, 0.1799, 0.6198], ["N", 0.758, 0.1167, 0.8222], ["N", 0.9812, 0.0665, 0.4964], ["Si", 0.2861, 0.9412, 0.7348], ["Si", 0.9016, 0.8065, 0.6555], ["N", 0.7204, 0.4821, 0.5301], ["Si", 0.5583, 0.5713, 0.9161], ["Si", 0.1403, 0.4249, 0.9161], ["Si", 0.6775, 0.2122, 0.6454], ["N", 0.3967, 0.7358, 0.6827], ["Si", 0.3341, 0.9402, 0.5995], ["N", 0.2774, 0.8084, 0.6142], ["Si", 0.7896, 0.593, 0.561], ["N", 0.3419, 0.2304, 0.4898], ["Si", 0.674, 0.2319, 0.8408], ["N", 0.788, 0.2765, 0.6181], ["N", 0.8521, 0.8712, 0.5606], ["N", 0.8439, 0.6646, 0.5185], ["N", 0.1731, 0.0522, 0.7635], ["N", 0.2915, 0.4138, 0.5998], ["Si", 0.084, 0.9567, 0.7975], ["N", 0.64, 0.9857, 0.5251], ["N", 0.9532, 0.7909, 0.702], ["Si", 0.6073, 0.4548, 0.6673], ["Si", 0.9215, 0.4584, 0.7131], ["Si", 0.7535, 0.7228, 0.8777], ["N", 0.7011, 0.1894, 0.8922], ["N", 0.6074, 0.6017, 0.6874], ["N", 0.5891, 0.1614, 0.6077], ["Si", 0.42, 0.162, 0.8311], ["N", 0.6032, 0.3241, 0.7674], ["N", 0.0091, 0.0349, 0.8306], ["N", 0.1824, 0.6389, 0.66], ["N", 0.1164, 0.093, 0.9006], ["Si", 0.5599, 0.8173, 0.8357], ["Si", 0.2545, 0.1508, 0.7935], ["N", 0.0194, 0.4335, 0.8944], ["N", 0.5649, 0.1513, 0.455], ["N", 0.11, 0.6306, 0.4689], ["N", 0.1964, 0.8895, 0.8235], ["N", 0.1154, 0.2369, 0.694], ["Si", 0.6718, 0.998, 0.7094], ["N", 0.5749, 0.2101, 0.5247], ["Si", 0.2909, 0.2685, 0.5969], ["N", 0.5625, 0.5973, 0.9663], ["Si", 0.908, 0.0279, 0.6857], ["N", 0.4479, 0.6559, 0.8963], ["N", 0.1964, 0.2846, 0.9188], ["N", 0.5249, 0.3706, 0.5731], ["N", 0.8293, 0.365, 0.7465], ["N", 0.9418, 0.3884, 0.6635], ["Si", 0.5529, 0.6892, 0.5627], ["N", 0.3905, 0.9263, 0.5527], ["N", 0.6589, 0.0746, 0.6668], ["N", 0.9034, 0.9039, 0.9768], ["N", 0.7708, 0.7436, 0.6513], ["N", 0.0182, 0.7893, 0.6192], ["N", 0.8549, 0.5794, 0.7063], ["N", 0.9647, 0.2512, 0.9483], ["Si", 0.0863, 0.1831, 0.9386], ["Si", 0.711, 0.458, 0.8792], ["N", 0.5222, 0.0252, 0.9066], ["Si", 0.627, 0.1034, 0.9274], ["Si", 0.2631, 0.6962, 0.7031], ["N", 0.6811, 0.5928, 0.4558], ["N", 0.9799, 0.1946, 0.7751], ["Si", 0.8787, 0.146, 0.5188], ["N", 0.8142, 0.9655, 0.7194], ["Si", 0.204, 0.8538, 0.8743], ["N", 0.2647, 0.4244, 0.6812], ["Si", 0.3958, 0.7245, 0.6315], ["N", 0.2036, 0.8322, 0.7128], ["Si", 0.5638, 0.5965, 0.7811], ["N", 0.0499, 0.0053, 0.6974], ["N", 0.3656, 0.325, 0.9824], ["N", 0.7649, 0.7752, 0.7648], ["N", 0.3103, 0.7252, 0.9642], ["N", 0.701, 0.5445, 0.7785], ["N", 0.382, 0.19, 0.567], ["N", 0.8442, 0.7859, 0.9131], ["N", 0.3574, 0.0505, 0.8078], ["Si", 0.826, 0.1226, 0.8681], ["Si", 0.1533, 0.752, 0.63], ["N", 0.035, 0.8376, 0.515], ["Si", 0.576, 0.0267, 0.627], ["Si", 0.8683, 0.4083, 0.5341], ["N", 0.8974, 0.4607, 0.4862], ["Si", 0.1277, 0.7449, 0.4963], ["Si", 0.8912, 0.2356, 0.7424], ["N", 0.4553, 0.4951, 0.7754], ["N", 0.6894, 0.5968, 0.8918], ["Si", 0.3349, 0.9062, 0.8051], ["Si", 0.2608, 0.5155, 0.6394], ["N", 0.4945, 0.5606, 0.5559], ["N", 0.3374, 0.0994, 0.9541], ["Si", 0.986, 0.767, 0.9113], ["Si", 0.2804, 0.2288, 0.9627], ["Si", 0.8785, 0.2016, 0.5894], ["Si", 0.6657, 0.3128, 0.9257], ["N", 0.4427, 0.2918, 0.7196], ["N", 0.4805, 0.4213, 0.6475], ["Si", 0.6681, 0.7819, 0.6156], ["Si", 0.3872, 0.3374, 0.6746], ["N", 0.1494, 0.176, 0.985], ["Si", 0.6361, 0.0639, 0.7961], ["N", 0.3514, 0.1572, 0.8767], ["Si", 0.4355, 0.4744, 0.5967], ["N", 0.7788, 0.1351, 0.4817], ["Si", 0.8728, 0.8462, 0.7428], ["N", 0.6612, 0.926, 0.6035], ["Si", 0.0754, 0.9848, 0.5218], ["N", 0.2994, 0.5791, 0.8273], ["Si", 0.379, 0.0448, 0.9102], ["Si", 0.2794, 0.1628, 0.531], ["N", 0.4114, 0.8069, 0.8329], ["Si", 0.7405, 0.9684, 0.5632], ["N", 0.2635, 0.6138, 0.7418], ["N", 0.8416, 0.6899, 0.84], ["N", 0.2155, 0.0319, 0.513], ["Si", 0.1177, 0.1087, 0.5964], ["Si", 0.1456, 0.3796, 0.7045], ["N", 0.287, 0.0571, 0.7017], ["N", 0.8185, 0.093, 0.5633], ["Si", 0.017, 0.0028, 0.8796], ["Si", 0.7215, 0.403, 0.7806], ["N", 0.641, 0.8296, 0.8789], ["Si", 0.4553, 0.3491, 0.7679], ["N", 0.8823, 0.0188, 0.8979], ["Si", 0.2017, 0.6644, 0.9381], ["N", 0.6067, 0.2174, 0.9591], ["Si", 0.5158, 0.9047, 0.5222], ["N", 0.1777, 0.212, 0.5668], ["Si", 0.7818, 0.5569, 0.4882], ["Si", 0.521, 0.2283, 0.5706], ["N", 0.2397, 0.7186, 0.8893], ["N", 0.6275, 0.103, 0.7445], ["N", 0.006, 0.8781, 0.7655], ["Si", 0.6229, 0.8213, 0.7598], ["N", 0.3367, 0.2269, 0.6453], ["N", 0.8338, 0.8673, 0.4725], ["N", 0.4347, 0.9924, 0.6344], ["N", 0.5249, 0.4033, 0.4852], ["N", 0.8902, 0.1738, 0.6947], ["N", 0.5224, 0.7526, 0.6106], ["N", 0.7301, 0.4939, 0.6429], ["N", 0.2309, 0.0375, 0.6186], ["N", 0.5582, 0.1588, 0.8264], ["N", 0.2123, 0.5198, 0.9416], ["Si", 0.3769, 0.7856, 0.9234], ["N", 0.5987, 0.8682, 0.7111], ["Si", 0.3152, 0.9242, 0.5071], ["N", 0.6469, 0.3058, 0.6834], ["N", 0.793, 0.3833, 0.915], ["Si", 0.5675, 0.4506, 0.5332], ["Si", 0.147, 0.1026, 0.7127], ["Si", 0.9572, 0.9129, 0.595], ["N", 0.9272, 0.2286, 0.8639], ["N", 0.2566, 0.7994, 0.4921], ["Si", 0.8332, 0.9234, 0.9335], ["N", 0.8796, 0.4846, 0.5805], ["N", 0.0542, 0.4463, 0.7311], ["N", 0.3623, 0.2606, 0.7959], ["Si", 0.7519, 0.611, 0.6751], ["N", 0.4957, 0.8305, 0.9498], ["Si", 0.9271, 0.3293, 0.9048], ["Si", 0.21, 0.1891, 0.8766], ["N", 0.906, 0.273, 0.5433], ["N", 0.0613, 0.71, 0.9484], ["Si", 0.9864, 0.2486, 0.6652], ["Si", 0.3536, 0.6712, 0.8578], ["Si", 0.5871, 0.898, 0.9204], ["N", 0.062, 0.8676, 0.8877], ["N", 0.8939, 0.951, 0.6405], ["N", 0.7162, 0.3724, 0.8342], ["N", 0.3153, 0.9135, 0.9017], ["Si", 0.0653, 0.8692, 0.7177], ["N", 0.1594, 0.2074, 0.8293], ["N", 0.5974, 0.921, 0.7983], ["Si", 0.6427, 0.1101, 0.4986], ["N", 0.5532, 0.7694, 0.5222], ["N", 0.6987, 0.9784, 0.9436]]}, "definitions": "The barrier for holes is the channel's valence edge less the insulator's, and that for electrons is the insulator's conduction edge less the channel's. By our own rule, the glass's valence edge passes over one filled level for every 20 anions, which in oxides usually puts it 0.2 to 0.7 eV under the highest, and with nitrogen can put it further. Its conduction edge passes over up to as many empty levels that are spread over fewer than ten atoms.", "notes_on_the_results": {"why_null": "Most of this design's stacks have no gap, so charge can cross their interfaces and pin the line-up. The mean barriers are left null, as are those of each stack with no gap."}, "run_times": ["r²SCAN and HSE06 on the channel's crystal in our DFT code (8 atoms): 322 s on 16 vCPUs (Intel Xeon).", "melt, quench and vibrations of the glass with PET-MAD, 6 runs (133 atoms): 1,193 to 2,616 s each on 4 vCPUs (AMD EPYC, Intel Xeon).", "r²SCAN relaxation of the glass in our DFT code, 4 runs (133 atoms): 79 to 290 s each on 16 vCPUs (AMD EPYC, Intel Xeon).", "levels of the glass in our DFT code, once with HSE06 and twice with dielectric-dependent PBE0, 4 runs (133 atoms): 159 to 554 s each on 16 vCPUs (AMD EPYC).", "r²SCAN relaxation of the glass in our DFT code, with no result, 2 runs: 426 to 489 s each on 16 vCPUs (AMD EPYC, Intel Xeon).", "melt and quench of the insulator on the channel with PET-MAD, 10 runs (285 atoms): 745 to 1,672 s each on 16 vCPUs (AMD EPYC, Intel Xeon).", "r²SCAN relaxation of the stack in our DFT code, 10 runs (285 atoms): 226 to 497 s each on 16 vCPUs (AMD EPYC, Intel Xeon)."]}